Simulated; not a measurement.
{"formula": "ZnP4", "space_group": "P2_1/c", "property": "phonon spectrum", "method": {"name": "harmonic phonons by finite displacements in r²SCAN", "program": "Our DFT code for the forces and phonopy 4.13 for the interpolation, with our own scripts for the force constants and sums", "known_error": "In our tests of r²SCAN, 11 of 136 crystals with a measured structure had an imaginary mode, and in 7 crystals whose lowest mode was at 20i to 73i cm⁻¹, VASP's lay within 9 cm⁻¹ of it."}, "notes": ["The force constants are from frozen waves at 8 distinct wavevectors, on a superlattice that is at least 10 Å across.", "The LO–TO splitting is from Born charges and ε∞ found by perturbation theory in our DFT code with r²SCAN.", "The zone's boundary is listed only where a wave doubles the cell.", "The dispersion's lines are in the reciprocal axes of the conventional cell, and run from Γ up to the wave that doubles the primitive cell. A point with * is interpolated, which is least sure for the lowest branches, and can make a real mode imaginary. At ζ = 0 the longitudinal modes have their shift for that direction.", "A negative frequency is an imaginary one.", "Wavevectors q are in the reciprocal axes of the conventional cell."], "caution": "Some of these results are doubtful; see the notes after them.", "values": {"has_imaginary_modes": true, "most_imaginary_frequency_cm-1": -27, "most_imaginary_at": "Γ", "highest_frequency_cm-1": 494, "optical_frequencies_at_gamma_cm-1": [-27, 41, 79, 92, 136, 152, 153, 163, 170, 200, 250, 254, 263, 266, 266, 286, 291, 397, 404, 421, 429, 449, 450, 469, 472, 479, 486], "frequencies_at_zone_boundary_cm-1": {"q = (1/2, 1/2, 1/2)": [-17, -17, 69, 69, 94, 94, 135, 135, 162, 162, 173, 173, 217, 217, 220, 220, 288, 288, 301, 301, 419, 419, 424, 424, 431, 431, 469, 469, 485, 485], "q = (1/2, 0, 0)": [16, 57, 71, 71, 76, 101, 106, 147, 159, 162, 196, 197, 225, 242, 250, 253, 259, 267, 273, 296, 390, 395, 418, 426, 438, 438, 468, 471, 478, 494], "q = (0, 0, 1/2)": [17, 17, 64, 64, 94, 94, 106, 106, 151, 151, 169, 169, 209, 209, 246, 246, 280, 280, 293, 293, 400, 400, 427, 427, 451, 451, 468, 468, 486, 486], "q = (1/2, 1/2, 0)": [21, 21, 72, 72, 101, 101, 142, 142, 149, 149, 157, 157, 194, 194, 249, 249, 280, 280, 311, 311, 411, 411, 424, 424, 436, 436, 476, 476, 477, 477], "q = (0, 1/2, 0)": [33, 33, 77, 77, 109, 109, 144, 144, 163, 163, 187, 187, 210, 210, 239, 239, 279, 279, 285, 285, 412, 412, 421, 421, 422, 422, 474, 474, 486, 486], "q = (0, 1/2, 1/2)": [35, 35, 76, 76, 124, 124, 129, 129, 144, 144, 205, 205, 223, 223, 248, 248, 267, 267, 284, 284, 416, 416, 416, 416, 424, 424, 471, 471, 488, 488], "q = (1/2, 0, 1/2)": [40, 40, 74, 74, 114, 114, 136, 136, 158, 158, 191, 191, 216, 216, 256, 256, 271, 271, 279, 279, 391, 391, 424, 424, 438, 438, 471, 471, 485, 485]}, "dispersion_cm-1": {"(ζ, 0, 0)": {"ζ = 0": [-27, 0, 0, 0, 60, 79, 100, 136, 152, 163, 170, 174, 200, 250, 254, 263, 266, 266, 286, 291, 397, 404, 421, 429, 449, 450, 469, 473, 479, 486], "ζ = 1/4*": [-14, 41, 58, 59, 82, 89, 101, 122, 163, 164, 177, 180, 222, 245, 247, 257, 266, 269, 280, 291, 394, 399, 419, 428, 443, 444, 470, 474, 475, 490], "ζ = 1/2": [16, 57, 71, 71, 76, 101, 106, 147, 159, 162, 196, 197, 225, 242, 250, 253, 259, 267, 273, 296, 390, 395, 418, 426, 438, 438, 468, 471, 478, 494]}, "(0, ζ, 0)": {"ζ = 0": [0, 0, 0, 15, 41, 92, 93, 138, 152, 153, 163, 170, 200, 250, 254, 265, 266, 269, 286, 291, 397, 404, 421, 429, 449, 450, 472, 472, 479, 486], "ζ = 1/4*": [18, 34, 55, 75, 82, 99, 104, 137, 153, 162, 174, 184, 206, 223, 240, 269, 272, 277, 282, 288, 400, 408, 421, 425, 435, 441, 472, 474, 481, 487], "ζ = 1/2": [33, 33, 77, 77, 109, 109, 144, 144, 163, 163, 187, 187, 210, 210, 239, 239, 279, 279, 285, 285, 412, 412, 421, 421, 422, 422, 474, 474, 486, 486]}, "(0, 0, ζ)": {"ζ = 0": [-27, 0, 0, 0, 42, 79, 107, 136, 152, 154, 163, 170, 200, 253, 254, 263, 266, 266, 286, 298, 397, 404, 421, 429, 449, 453, 469, 472, 479, 486], "ζ = 1/4*": [-19, 25, 45, 47, 68, 84, 108, 127, 144, 151, 157, 182, 208, 229, 242, 259, 275, 275, 289, 296, 398, 403, 422, 429, 450, 452, 468, 470, 482, 486], "ζ = 1/2": [17, 17, 64, 64, 94, 94, 106, 106, 151, 151, 169, 169, 209, 209, 246, 246, 280, 280, 293, 293, 400, 400, 427, 427, 451, 451, 468, 468, 486, 486]}}, "density_of_states": {"bin_width_cm-1": 25, "percent_of_modes": [2, 4, 6, 5, 6, 6, 7, 6, 5, 5, 6, 9, 1, 0, 0, 2, 9, 9, 6, 7], "percent_imaginary": 0.6}, "mean_frequency_cm-1": null, "zero_point_energy_meV_per_atom": null, "vibrational_entropy_J_per_K_mol_atoms": null, "isochoric_heat_capacity_J_per_K_mol_atoms": null}, "structure": {"cell": {"a": 5.027, "b": 5.023, "c": 7.404, "beta": 100.59}, "sites": [["Zn", "2a", 0, 0, 0], ["P", "4e", 0.2398, 0.2088, 0.7466], ["P", "4e", 0.3947, 0.6141, 0.0965]], "relaxed_in": "r²SCAN", "starting_structure": "a calculated one from the Alexandria database"}, "ground_state": {"method": "r²SCAN", "program": "our DFT code", "energy_above_hull_meV_per_atom": 57, "magnetic_order": "none"}, "notes_on_the_results": {"notes": ["There are imaginary modes at 2 of the 8 wavevectors that were calculated. The lowest calculated mode is 27i cm⁻¹ at Γ. It has 89% of its kinetic energy on Zn and 11% on P. Zn moves furthest. So the crystal would distort at 0 K, unless zero-point motion prevents it. Heat can make such a structure stable, which harmonic phonons can't show.", "The optical frequencies at Γ are without the shift of the longitudinal modes, which takes none above the highest.", "The sums over the modes don't count as values, since they need every mode to be real. With every imaginary mode, which is 0.6% of all, taken as a real one of the same size, the sums over the zone give a mean frequency of 260 cm⁻¹, a zero-point energy of 48.4 meV per atom, and at 298 K an entropy of 27.5 and a heat capacity of 21.3 J/(K·mol of atoms). The lowest gap in the spectrum runs from 311 to 390 cm⁻¹.", "The remaining notes are on the crystal's structure and ground state.", "In r²SCAN, a gap as narrow as this crystal's is often half the real one, or less."]}, "run_times": {"this_property": ["Our DFT code, r²SCAN single point (10 atoms, 288 k-points): 27 s on 4 vCPUs (Intel Xeon).", "Our DFT code, r²SCAN single point, 77 runs: from 7 s (10 atoms, 288 k-points) to 53 s (20 atoms, 144 k-points) on 16 vCPUs, summing to 29 min.", "Our DFT code, r²SCAN DFPT permittivity and Born charges with their ground state (10 atoms, 224 k-points, further k-points of its own for the field's response): 67 s on 16 vCPUs (Intel Xeon).", "phonopy, phonon spectrum and thermal properties from given force constants (10 atoms): 3 s on 4 vCPUs (AMD EPYC).", "phonopy, phonon density of states from given force constants (10 atoms): 2 s on 4 vCPUs (AMD EPYC).", "phonopy, phonon dispersion from given force constants (10 atoms): 2 s on 4 vCPUs (AMD EPYC).", "Together these used 7.9 vCPU-hours."]}}